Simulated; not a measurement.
{"formula": "GaTeSe2", "space_group": "P1", "property": "band gap", "method": {"name": "HSE06, without phonons or spin–orbit coupling, but for the values that name the coupling", "program": "dft", "known_error": "In our tests on 150 semiconductors to which it gave 1 to 4 eV, HSE06 missed the measured gap by 0.3 eV on average, and was up to about 1 eV too narrow in ionic ones."}, "notes": ["HSE06's band edges were sought on its k-mesh, at points where the ground state's bands lie at or near their edges, and where its own levels pointed to a narrower gap. So a place that symmetry doesn't fix is usually taken from those bands, and is only rough.", "The change that spin–orbit coupling makes to the gap is from HSE06 made self-consistent with it.", "In our tests on 16 gaps under 4 eV, HSE06 with the coupling was 0.2 eV narrower than measured on average, and it can be 1 eV narrower in an ionic crystal.", "Coordinates of k are in the reciprocal axes of the conventional cell."], "values": {"band_gap_eV": 1.23, "gap_type": "indirect", "valence_top_at": "near k = (−0.01, 0.46, 0.21)", "conduction_bottom_at": "near k = (0.2, 0.12, 0.53)", "least_direct_gap_eV": 1.33, "least_direct_gap_at": "zone-boundary point k = (0, 0.5, 0.5)", "band_gap_with_spin_orbit_eV": 1.17, "least_direct_gap_with_spin_orbit_eV": 1.33}, "structure": {"cell": {"a": 3.876, "b": 6.827, "c": 9.404, "alpha": 75.29, "beta": 81.49, "gamma": 87.8}, "sites": [["Ga", "1a", 0, 0, 0], ["Ga", "1a", 0.3622, 0.5275, 0.285], ["Te", "1a", 0.7579, 0.2435, 0.6516], ["Te", "1a", 0.8035, 0.3765, 0.9397], ["Se", "1a", 0.1834, 0.9348, 0.7626], ["Se", "1a", 0.2356, 0.5434, 0.5404], ["Se", "1a", 0.4413, 0.8844, 0.164], ["Se", "1a", 0.8918, 0.3422, 0.2334]], "relaxed_in": "r²SCAN+rVV10", "starting_structure": "a calculated one from the Alexandria database"}, "ground_state": {"method": "r²SCAN+rVV10", "program": "dft", "energy_above_hull_meV_per_atom": 98, "band_gap_eV": 0.77, "band_gap_with_spin_orbit_eV": 0.72, "magnetic_order": "none"}, "run_times": {"this_property": ["HSE06 single point with band energies, 2 runs (8 atoms): 15 s (20 k-points, bands at 3 k-points) and 48 s (72 k-points, bands at 9 k-points) on 16 vCPUs (AMD EPYC).", "HSE06+SOC single point with band energies (8 atoms, 20 k-points, bands at 3 k-points): 2.1 min on 16 vCPUs (AMD EPYC).", "Together these used 50 vCPU-minutes."]}}